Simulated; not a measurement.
{"formula": "MnV2O6", "space_group": "C2/m", "property": "magnetic ordering temperature, exchange couplings and magnons", "method": {"name": "r²SCAN+U (U = 1.7 eV on Mn and 1 eV on V) fit to collinear orders' energies, with a classical Monte Carlo", "program": "The DFT code and UppASD 6.0.2", "known_error": "On oxides and fluorides with a U it was mostly too low, and came within a quarter of the measured ordering temperature for 7 of 9 in our first test but only 1 of 11 in a second, where it gave 0.1 to 2 times the measured one, and it was far too high for a ferromagnetic iodide."}, "notes": ["These values belong to the calculated collinear order, which may well not be the real one, and another order would have others.", "The couplings are from the energies of collinear orders, with the relaxed crystal held. 18 runs were made, in cells of up to 36 atoms. The k-meshes have 24 to 60 points.", "The model leaves out anisotropy, which can hold a collinear order against a small gain.", "The Curie–Weiss temperature is much rougher than an ordering temperature, and can have the wrong sign where couplings compete.", "A coupling's neighbours are the number of such pairs that an atom of its first site has, on average.", "With the same couplings, quantum spins S would have mean-field and Curie–Weiss temperatures (S + 1)/S times as large as these classical ones.", "With a U the couplings and magnons may still be too strong. Classical spins order too low, which can hide that in the temperature.", "The remaining notes are on the crystal's structure and ground state.", "In our tests on oxides of divalent Mn or Ni, the gap in r²SCAN with a U was mostly too narrow, by up to 1.8 eV.", "r²SCAN+U can choose the wrong magnetic order, or give one to a crystal that really has none."], "caution": "Some of these results are doubtful; see the notes after them.", "structure": {"cell": {"a": 9.325, "b": 3.505, "c": 6.742, "beta": 112.86}, "sites": [["Mn", "2a", 0, 0, 0], ["V", "4i", 0.1892, 0, 0.6484], ["O", "4i", 0.033, 0, 0.7127], ["O", "4i", 0.3062, 0, 0.4349], ["O", "4i", 0.344, 0, 0.8838]], "relaxed_in": "r²SCAN+U (U = 1.7 eV on Mn and 1 eV on V)", "starting_structure": "a calculated one from the Open Quantum Materials Database"}, "values": {"curie_temperature_K": null, "mean_field_temperature_K": null, "curie_weiss_temperature_K": 67, "model_keeps_the_order": false, "magnon_bandwidth_meV": null, "mean_spins_with_what_they_induce_μB": {"Mn": 5.0}, "chief_couplings": [{"pair": "Mn–Mn", "distance_Å": 3.51, "neighbours": 2, "J_meV": 6.33}, {"pair": "Mn–Mn", "distance_Å": 4.98, "neighbours": 4, "J_meV": 1.2}, {"pair": "Mn–Mn", "distance_Å": 6.74, "neighbours": 2, "J_meV": -0.18}, {"pair": "Mn–Mn", "distance_Å": 6.77, "neighbours": 4, "J_meV": 0.05}, {"pair": "Mn–Mn", "distance_Å": 7.01, "neighbours": 2, "J_meV": 0.03}, {"pair": "Mn–Mn", "distance_Å": 7.03, "neighbours": 4, "J_meV": -0.03}]}, "measured": ["The measured magnetic order of its Mn atoms is antiferromagnetic, down to 5 K, by magnetisation measurements, on a polycrystal (Hsu et al., Crystals, 2025).", "The measured Néel temperature of its Mn atoms is 20 K, from magnetisation measurements, on a polycrystal (Hsu et al., Crystals, 2025).", "A real order can be non-collinear, or repeat over a longer distance than any of the few arrangements that are calculated."], "ground_state": {"method": "r²SCAN+U", "program": "dft", "energy_above_hull_meV_per_atom": 0, "magnetic_order": "ferromagnetic", "kind_of_order_is_decided_in_this_method": false}, "notes_on_the_results": {"notes": ["They are fitted to E = −Σ J e·e over pairs of unit vectors, so a positive J favours parallel spins. There are 6 couplings, out to 7.0 Å, which take in those of longer bonds. The fit misses the energies by 0.01 meV per spin, where those energies span 15 meV per spin.", "All of one atom's couplings add up to: Mn +17.2 meV.", "Cooled in UppASD, the model ends in another collinear order, 0.18 meV per spin below this order. That gain is 2.0% of the cooled state's energy. In that state the Mn–Mn pairs at 6.74 Å that are parallel in this order have a mean cosine of −1.00, and the Mn–Mn pairs at 6.77 Å that are parallel in this order have a mean cosine of −1.00.", "In a classical Monte Carlo (UppASD) the cooled state orders at 33 K, against 68 K in mean field. Since that state isn't the collinear order that was calculated, neither of its temperatures is given as a value. In one direction its order has next to no stiffness, since its layers or chains are hardly coupled or since couplings cancel, and a lone layer or chain of such spins never quite orders. So the Monte Carlo's figure is only an estimate: the temperature at which the order spreads across the finite sample that was simulated, or across one of its layers. Whether and where the real crystal orders would depend on its anisotropy and on quantum fluctuations, which are left out.", "The remaining notes are on the crystal's structure and ground state.", "The crystal's relaxation began in space group P-1 with 9 atoms in the primitive cell, and ended within 0.03 Å of the higher symmetry of space group C2/m.", "The magnetic order is undecided, since the lowest states are too close to rank with confidence.", "The gap depends on the order: in r²SCAN+U and on the same k-points, another state, with opposed spins and no net moment, has a gap that is 0.28 eV wider."]}, "run_times": {"this_property": ["r²SCAN+U single point, 6 runs (18 atoms, spin-polarised): from 27 s (48 k-points) to 32 s (54 k-points) on 4 vCPUs (Intel Xeon), summing to 2.8 min.", "r²SCAN+U single point, 12 runs (spin-polarised): from 5 s (18 atoms, 60 k-points) to 28 s (36 atoms, 36 k-points) on 16 vCPUs, summing to 3.7 min.", "UppASD, classical Heisenberg Monte Carlo temperature scan with the model's ground state (1 spin and 9 couplings per cell, supercells of some thousands of spins): 22 s on 16 vCPUs (Intel Xeon).", "Together these used 77 vCPU-minutes."]}}